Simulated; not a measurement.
{"formula": "Na2PdIn8", "space_group": "P4/mmm", "property": "optical response and colour of a metal", "method": {"name": "r²SCAN", "program": "dft", "known_error": "In our tests on 21 metals, its reflectance near 633 nm missed the measured one by 4 percentage points in the median, but by 19 to 28 in copper, TiN and AuAl₂, and in an earlier test by 38 in VN."}, "notes": ["The spectrum is that of independent particles, without local fields or spin–orbit coupling. The free electrons' damping isn't calculated, but taken as 0.1 eV. The transitions between bands are smeared by 0.1 eV, and their lifetimes, which would smooth peaks and dips, are left out.", "A reflectance is a flat surface's at normal incidence, and the colour is that of its mirror reflection in daylight. They and ε are means over polarisations. The film is free-standing and has that mean ε, and the sunlight is AM1.5G. The sphere is far smaller than the wavelength, and a value for a range is a mean over photon energy.", "The lowest plasmon is taken as the first energy at which ε₁ rises through zero with an ε₂ under 2, or under 5 if that zero is sharp. The strongest peak of energy loss can lie far higher. Over 8 eV ε₁ often grazes zero, so the plasmon can be many eV wide, and another zero could have counted. Its energy hasn't been tested against measurement."], "structure": {"cell": {"a": 4.663, "c": 12.181}, "sites": [["Na", "2g", 0, 0, 0.3111], ["Pd", "1a", 0, 0, 0], ["In", "2e", 0, 0.5, 0.5], ["In", "2h", 0.5, 0.5, 0.3069], ["In", "4i", 0, 0.5, 0.1259]], "relaxed_in": "r²SCAN", "starting_structure": "a calculated one from the Alexandria database"}, "values": {"unscreened_plasma_energy_of_free_electrons_eV": 6.28, "least_unscreened_plasma_energy_over_polarisations_eV": 5.36, "polarisation_of_plasmon_and_onset": "across c", "lowest_plasmon_eV": 11.27, "interband_onset_eV": null, "reflectance_percent": {"450 nm": 84, "550 nm": 83, "633 nm": 82, "650 nm": 82}, "permittivity_at_633_nm": {"ε1": -28, "ε2": 19}, "interband_ε2": {"0.5 eV": 123, "0.75 eV": 74, "1 eV": 53, "1.25 eV": 44, "1.5 eV": 40, "2 eV": 18, "3 eV": 4.7, "5 eV": 3.2}, "plasmonic_quality_−ε1/ε2_at_633_nm": 1.4, "colour_CIELAB": {"L*": 93, "a*": 0, "b*": -1, "C*": 1}, "sunlight_absorbed_by_an_opaque_piece_percent": 18, "daylight_through_a_10_nm_film_percent": 18, "width_of_hyperbolic_range_eV": 0.0, "absorption_of_a_small_sphere_in_water_um2_per_um3": {"400 to 700 nm": 8.1, "700 to 1350 nm": 2.1}, "mean_interband_ε2_from_800_to_2500_nm": 61}, "ground_state": {"method": "r²SCAN", "program": "dft", "energy_above_hull_meV_per_atom": 29, "magnetic_order": "none"}, "notes_on_the_results": {"notes": ["The free electrons' plasma energy is 6.28 eV (6.7 across c and 5.4 along c). The plasmon is given for light polarised across c, where the crystal conducts best. With the transitions between bands, the lowest plasmon lies at 11.27 eV, where that polarisation's ε₁ rises through zero and ε₂, with the free electrons' part, is 0.33.", "For light polarised across c, the ε₂ of the transitions between bands is already over 1 at 0.3 eV, the lowest energy that is looked at, so no onset is given. A clear window, in which it stays under 1 just above the plasmon, is looked for only where the plasmon lies under 5 eV.", "At 633 nm, depending on the polarisation, it reflects 80% across c and 85% along c, a contrast of 5 points.", "The absorption of a small sphere of it in water has no strong, clear peak between 0.5 and 5 eV, but rises to 168 μm² per μm³ by 5 eV. The sphere's plasmon needs ε₁ near −3.5 and a small ε₂."]}, "run_times": {"this_property": ["r²SCAN single point with independent-particle optics (11 atoms, 256 k-points, 128-point k-mesh for the optics, 153 bands, k·p interpolation between the k-points): 2.7 min on 4 vCPUs (Intel Xeon)."]}}